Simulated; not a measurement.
{"formula": "AgSb5O13", "space_group": "Cmcm", "property": "lattice thermal conductivity", "of": {"temperature_K": 600}, "method": {"name": "the phonons' Boltzmann equation with three-phonon, four-phonon and isotope scattering, and wave-like tunnelling between branches, on forces from r²SCAN", "program": "The DFT code, phono3py 4.13 and FourPhonon 1.3, with our own scripts for the force constants", "known_error": "In our test of r²SCAN near 300 K on 7 crystals with such strongly damped phonons, it was typically a factor of 1.4 from the measured value, and mostly too low."}, "notes": ["The crystal is taken as perfectly ordered, and any mixing of its elements on one kind of site, as in a solid solution, would usually lower the conductivity, and greatly if their masses differ widely.", "The conductivity is a mean over directions, for the perfect lattice as it is at 0 K, whether or not that survives to this temperature.", "The force constants were fitted to the forces in 38 randomly displaced supercells, with Born charges found by perturbation theory with r²SCAN.", "The strongest bonds set the cubic forces' share, which says little of a loosely held atom.", "The carriers' medians are weighted by the heat that each mode carries, and that of the free path needn't be the product of the other two. These medians follow whichever modes still carry the heat, so more scattering can raise them.", "Branches are counted from the lowest at each wavevector.", "The phonons' mesh has 150 wavevectors, and a listed mode's share of the heat is that of all its equivalent wavevectors together. The modes nearest Γ also stand for the longer waves that the mesh misses, so their shares, and those of the lowest frequencies, depend on the mesh. The four-phonon rates are sampled at random, so the lifetime and share of a mode that is scattered mostly that way can be far off.", "Tunnelling between branches is in the conductivity, and is left out of the shares of the heat and of the medians.", "An element's sites are numbered in the order in which the structure lists them.", "Wavevectors q are in the reciprocal axes of the conventional cell.", "The values leave out spin–orbit coupling.", "The remaining notes are on the crystal's structure and ground state.", "r²SCAN puts Cu's and Ag's filled d levels too high, so such a compound's gap is typically 0.8 to 1.5 eV too narrow, and can close.", "With spin–orbit coupling a gap in r²SCAN is usually too narrow, so it needn't be nearer the real one than the gap without."], "caution": "Some of these results are doubtful; see the notes after them.", "structure": {"cell": {"a": 6.605, "b": 8.915, "c": 16.584}, "sites": [["Ag", "4c", 0, 0.1311, 0.25], ["Sb", "4a", 0, 0, 0], ["Sb", "8f", 0, 0.232, 0.6395], ["Sb", "8f", 0, 0.3853, 0.0794], ["O", "4c", 0, 0.8266, 0.25], ["O", "8e", 0.3105, 0, 0], ["O", "8f", 0, 0.0138, 0.6148], ["O", "8f", 0, 0.2261, 0.5103], ["O", "8f", 0, 0.4466, 0.6526], ["O", "16h", 0.2023, 0.27, 0.1352]], "relaxed_in": "r²SCAN", "starting_structure": "a guess, made by putting other elements into another crystal's structure, and relaxing or resizing it with learned potentials"}, "values": {"conductivity_W_per_m_K": 1.9, "conductivity_by_axis_W_per_m_K": {"a": 2.4, "b": 1.9, "c": 1.4}, "isotopically_pure_conductivity_W_per_m_K": 1.9, "conductivity_in_100_nm_grains_W_per_m_K": 1.8, "conductivity_by_axis_within_one_100_nm_grain_W_per_m_K": {"a": 2.3, "b": 1.8, "c": 1.3}, "frequency_below_which_heat_is_carried_in_100_nm_grains_cm-1": {"50%": 104, "90%": 331}, "percent_of_heat_by_the_lowest_three_branches_in_100_nm_grains": 10, "lattice_thermal_diffusivity_mm2_per_s": 0.64, "isochoric_heat_capacity_MJ_per_m3_K": 2.94, "heat_carriers": {"median_free_path_nm": 3.8, "median_speed_km_per_s": 2.4, "median_lifetime_ps": 1.6, "percent_of_heat_capacity_that_carries_half_the_heat": 2.2}, "frequency_below_which_heat_is_carried_cm-1": {"50%": 101, "90%": 315}, "percent_of_heat_by_frequency_cm-1": {"0 to 50": 22, "50 to 100": 28, "100 to 150": 23, "150 to 200": 10, "200 to 250": 4, "250 to 300": 3, "300 to 350": 3, "350 to 400": 2, "400 to 450": 1, "over 450": 5}, "percent_of_heat_by_branch": {"1": 4, "2": 3, "3": 4, "4": 3, "5": 4, "6": 5, "7 to 114": 77}, "modes_that_carry_the_most_heat": [{"branch": 7, "at": "q = (0, 0, 1/3)", "equivalent_wavevectors": 2, "frequency_cm-1": 39, "speed_km_per_s": 5.3, "lifetime_ps": 12, "percent_of_heat": 4.3}, {"branch": 9, "at": "q = (1/5, 0, 1/3)", "equivalent_wavevectors": 4, "frequency_cm-1": 79, "speed_km_per_s": 6.4, "lifetime_ps": 2.5, "percent_of_heat": 3.3}, {"branch": 6, "at": "q = (0, 1/5, 0)", "equivalent_wavevectors": 2, "frequency_cm-1": 45, "speed_km_per_s": 5.1, "lifetime_ps": 7.1, "percent_of_heat": 2.6}, {"branch": 1, "at": "q = (1/5, 0, 0)", "equivalent_wavevectors": 2, "frequency_cm-1": 25, "speed_km_per_s": 3.0, "lifetime_ps": 12, "percent_of_heat": 2.2}, {"branch": 9, "at": "q = (1/5, 0, 0)", "equivalent_wavevectors": 2, "frequency_cm-1": 78, "speed_km_per_s": 6.6, "lifetime_ps": 2.1, "percent_of_heat": 1.9}, {"branch": 11, "at": "q = (1/5, 1/5, 1/3)", "equivalent_wavevectors": 8, "frequency_cm-1": 85, "speed_km_per_s": 5.0, "lifetime_ps": 1.5, "percent_of_heat": 1.9}, {"branch": 4, "at": "q = (1/5, 1/5, 0)", "equivalent_wavevectors": 4, "frequency_cm-1": 47, "speed_km_per_s": 3.2, "lifetime_ps": 4.6, "percent_of_heat": 1.4}, {"branch": 3, "at": "q = (0, 1/5, 1/3)", "equivalent_wavevectors": 4, "frequency_cm-1": 33, "speed_km_per_s": 3.0, "lifetime_ps": 6.0, "percent_of_heat": 1.4}], "heat_capacity_weighted_anharmonic_linewidth_percent_of_frequency": 4.0, "cubic_forces_at_classical_thermal_displacements_percent_of_harmonic": 19, "four_phonon_percent_of_heat_carrying_phonons_scattering": 20, "tunnelling_percent_of_conductivity": 31}, "ground_state": {"method": "r²SCAN", "program": "dft", "energy_above_hull_meV_per_atom": 0, "magnetic_order": "none"}, "notes_on_the_results": {"notes": ["The conductivity would be 24% higher without four-phonon scattering, and unchanged in the relaxation-time approximation.", "Our own correction for the longest sound waves, which phono3py's mesh samples poorly, gives 7% of the conductivity.", "The grains' walls are taken to scatter every phonon. The conductivity in grains includes 0.58 W/(m K) of tunnelling, which was calculated again with the walls' scattering added to the modes' widths. The values by axis within one grain include tunnelling.", "Tunnelling isn't calculated again for the mean values without four-phonon scattering and with one isotope of each element, but is held at 0.58 W/(m K).", "By the fitted force constants, the lowest optical mode at Γ is 32 cm⁻¹, moving the atoms mostly along a, with 98% of its kinetic energy on Ag; and the lowest mode of the waves that double the cell, at q = (0, 0, 1/2), is 19 cm⁻¹, moving the atoms mostly along a, with 59% of its kinetic energy on Sb (24% on Sb3 and 23% on Sb2), 22% on O and 19% on Ag. Under 40 cm⁻¹ the fit can be off by tens of cm⁻¹, and can hide a weak instability. A mode can be low because its atoms are heavy, so these shares needn't show which atom is held most loosely.", "At 600 K its phonons are strongly damped. Heat then also shifts their frequencies, which is left out, and can change the value by a third or more.", "A separate calculation of its harmonic spectrum, by frozen waves, found no imaginary mode at its own wavevectors.", "The remaining notes are on the crystal's structure and ground state.", "The ground state's band edges weren't searched for again with spin–orbit coupling, so its gap with that may be too wide."]}, "run_times": {"this_property": ["Drawing of randomly displaced supercells: 3 s on 4 vCPUs (Intel Xeon).", "r²SCAN single point, 42 runs: from 17 s (114 atoms, 4 k-points) to 2.5 min (190 atoms, 12 k-points) on 16 vCPUs, summing to 29 min.", "r²SCAN DFPT permittivity and Born charges with their ground state (38 atoms, 48 k-points, further k-points of its own for the field's response): 3.1 min on 16 vCPUs (AMD EPYC).", "phono3py and FourPhonon, phonon Boltzmann transport with three-phonon scattering and randomly sampled four-phonon processes, after a fit of force constants to given forces (38 atoms, 150 three-phonon q-points): 11 min on 16 vCPUs (AMD EPYC).", "Together these used 11 vCPU-hours."]}}